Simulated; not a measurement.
{"formula": "ErCoSi2", "space_group": "Cmcm", "property": "optical response and colour of a metal", "method": {"name": "r²SCAN", "program": "our DFT code", "known_error": "In our tests on 21 metals, its reflectance near 633 nm missed the measured one by 4 percentage points in the median, but by 19 to 28 in copper, TiN and AuAl₂, and in an earlier test by 38 in VN."}, "notes": ["The spectrum is that of independent particles, without local fields or spin–orbit coupling. The free electrons' damping isn't calculated, but taken as 0.1 eV. The transitions between bands are smeared by 0.1 eV, and their lifetimes, which would smooth peaks and dips, are left out.", "A reflectance is a flat surface's at normal incidence, and the colour is that of its mirror reflection in daylight. They and ε are means over polarisations. The film is free-standing and has that mean ε, and the sunlight is AM1.5G. The sphere is far smaller than the wavelength, and a value for a range is a mean over photon energy. The dip is the lowest clear local minimum from 390 to 750 nm, and its place is only rough.", "The 4f electrons of Er are held in the core, so every transition from or to them is missing.", "The lowest plasmon is taken as the first energy at which ε₁ rises through zero with an ε₂ under 2, or under 5 if that zero is sharp. The strongest peak of energy loss can lie far higher. Over 8 eV ε₁ often grazes zero, so the plasmon can be many eV wide, and another zero could have counted. Its energy hasn't been tested against measurement.", "The remaining notes are on the crystal's structure and ground state.", "Er is calculated as trivalent, with its 4f electrons held in the core, so their moment and levels are left out. Its PAW file is pslibrary's, regenerated with an added f projector that was set by agreement with VASP.", "r²SCAN puts the magnetic metals Cr, Fe and Co too low in energy beside many of their compounds, so one that has been made can seem unstable, most of all where that element is among its competing phases."], "values": {"unscreened_plasma_energy_of_free_electrons_eV": 4.83, "least_unscreened_plasma_energy_over_polarisations_eV": 2.81, "polarisation_of_plasmon_and_onset": "along c", "lowest_plasmon_eV": 17.66, "interband_onset_eV": null, "reflectance_percent": {"450 nm": 39, "550 nm": 39, "633 nm": 45, "650 nm": 46}, "permittivity_at_633_nm": {"ε1": 0.99, "ε2": 11}, "dip_in_reflectance": {"wavelength_nm": 570, "reflectance_percent": 38}, "interband_ε2": {"0.5 eV": 43, "0.75 eV": 33, "1 eV": 21, "1.25 eV": 16, "1.5 eV": 15, "2 eV": 10, "3 eV": 12, "5 eV": 9.5}, "colour_CIELAB": {"L*": 69, "a*": 3, "b*": 0, "C*": 3}, "sunlight_absorbed_by_an_opaque_piece_percent": 46, "daylight_through_a_10_nm_film_percent": 38, "width_of_hyperbolic_range_eV": 0.0, "absorption_of_a_small_sphere_in_water_um2_per_um3": {"400 to 700 nm": 17, "700 to 1350 nm": 7.8}, "mean_interband_ε2_from_800_to_2500_nm": 24}, "structure": {"cell": {"a": 3.967, "b": 16.171, "c": 3.924}, "sites": [["Er", "4c", 0, 0.109, 0.25], ["Co", "4c", 0, 0.3218, 0.25], ["Si", "4c", 0, 0.4574, 0.25], ["Si", "4c", 0, 0.7501, 0.25]], "relaxed_in": "r²SCAN", "starting_structure": "a calculated one from the Materials Project"}, "ground_state": {"method": "r²SCAN", "program": "our DFT code", "energy_above_hull_meV_per_atom": 2, "magnetic_order_without_4f_moments": "none"}, "notes_on_the_results": {"notes": ["The free electrons' plasma energy is 4.83 eV (5.2 along a, 2.8 along b and 5.9 along c). The plasmon is given for light polarised along c, where the crystal conducts best. That polarisation's ε₁ first rises through zero at 2.12 eV, but with an ε₂ of 8.2 that is too damped to count as a plasmon. The lowest zero that is sharp, or has little loss, is the plasmon at 17.66 eV.", "Up to 8 eV, the mean ε₂ of the transitions between bands has a local peak of 14 at 3.4 eV. For light polarised along c, the ε₂ of the transitions between bands is already over 1 at 0.3 eV, the lowest energy that is looked at, so no onset is given. A clear window, in which it stays under 1 just above the plasmon, is looked for only where the plasmon lies under 5 eV.", "At 633 nm, by axis, ε is 0.13 + 9.4i along a, 6.0 + 15i along b and −3.1 + 8.8i along c. Depending on the polarisation, it reflects 41% along a, 44% along b and 49% along c, a contrast of 8 points.", "Between 0.5 and 5 eV, a small sphere of it in water absorbs with its most prominent peak at 2.04 eV, where its cross-section for each volume is 18 μm² per μm³ and ε is −1.6 + 8.3i for the polarisation that absorbs most. By 5 eV that cross-section has risen further, to 48. The sphere's plasmon needs ε₁ near −3.5 and a small ε₂.", "From 3.63 eV to 5.94 eV, ε₁ is negative for one polarisation and positive for another, and that is the widest of several such stretches. But to count as hyperbolic it has to be larger in size than ε₂ in both, and no such range is 0.05 eV wide. Within that stretch it comes nearest at 4.64 eV, where ε is 2.6 + 11i along a, −1.7 + 10i along b and −0.06 + 10i along c."]}, "run_times": {"this_property": ["Our DFT code, r²SCAN single point with independent-particle optics (8 atoms, 512 k-points, 59 empty bands): 18 min on 4 vCPUs (AMD EPYC)."]}}